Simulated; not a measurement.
{"formula": "ScTiNi2Sn2", "space_group": "R3m", "property": "Mössbauer parameters", "of": {"nucleus": "119Sn"}, "method": {"name": "r²SCAN", "program": "dft", "known_error": "In our tests its isomer shifts missed 27 measured ones by 0.12 mm/s on average, and its splittings were typically a quarter off, and too large for tin(II)."}, "notes": ["The parameters are for atoms at rest. Velocities are for the γ ray of 23.87 keV. The splitting has the sign of eQVzz, for the excited level's tabulated quadrupole moment Q of −132 mb (Stone, IAEA, INDC(NDS)-0833, 2021). A site's number counts its element's sites in the structure's order.", "The isomer shift is against CaSnO₃ or SnO₂, from the density at the nucleus by a straight line that is fitted to the measured shifts of 27 sites. How well it ranks similar crystals hasn't been tested.", "Spin–orbit coupling is left out, which can move the gradients at and beside Sn. In our tests it moved some heavy elements' by next to nothing, and Bi's in Bi₂Se₃ by over half."], "values": {"sites": {"Sn1": {"isomer_shift_mm_per_s": 1.58, "quadrupole_splitting_mm_per_s": 0.27, "Vzz_1e21_V_per_m2": -3.27, "asymmetry": 0, "Vzz_axis": "along c (towards a neighbouring Ni)"}, "Sn2": {"isomer_shift_mm_per_s": 1.57, "quadrupole_splitting_mm_per_s": -0.24, "Vzz_1e21_V_per_m2": 2.93, "asymmetry": 0, "Vzz_axis": "along c (towards a neighbouring Ni)"}}, "mean_isomer_shift_mm_per_s": 1.57}, "structure": {"cell": {"a": 4.242, "c": 20.988}, "sites": [["Sc", "3a", 0, 0, 0], ["Ti", "3a", 0, 0, 0.4977], ["Ni", "3a", 0, 0, 0.1266], ["Ni", "3a", 0, 0, 0.6196], ["Sn", "3a", 0, 0, 0.2464], ["Sn", "3a", 0, 0, 0.7512]], "relaxed_in": "r²SCAN", "starting_structure": "a calculated one from the Materials Project"}, "ground_state": {"method": "r²SCAN", "program": "dft", "energy_above_hull_meV_per_atom": 6, "magnetic_order": "none"}, "notes_on_the_results": {"notes": ["By Löwdin's projections, Sn1's valence shell holds 1.44 s and 3.31 p electrons, of which the p orbital along the axis of Vzz holds 1.12 electrons, and the two across it 1.10 each on average; Sn2's valence shell holds 1.44 s and 3.37 p electrons, of which the p orbital along the axis of Vzz holds 1.12 electrons, and the two across it 1.13 each on average. These counts move charge from anions to cations, so they compare only between sites with like neighbours, and to about 0.03 electron. In our tests an imbalance of under 0.2 electron followed the gradient poorly. In a few test crystals an s electron was worth about +3.6 mm/s of shift, and a p electron −0.4."]}, "run_times": {"this_property": ["r²SCAN single point with electric field gradients (6 atoms, 4,000 k-points): 27 s on 16 vCPUs (AMD EPYC).", "r²SCAN single point with electric field gradients (6 atoms, 1,728 k-points): 41 s on 4 vCPUs (AMD EPYC).", "r²SCAN single point (6 atoms, 864 k-points): 30 s on 4 vCPUs (AMD EPYC).", "Together these used 12 vCPU-minutes."]}}